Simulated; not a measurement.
{"material": "amorphous SiO₂/largely crystalline HfO₂ with an oxide layer of 75% Ag and 25% Be", "family": "dipole layers between amorphous silica and largely crystalline hafnia", "design": {"dopant": "Be", "codopant": "Ag", "share": 75}, "added_cations_1e14_per_cm2": {"Ag": 5.44, "Be": 1.81}, "method": "Learned potentials made this structure. NEP89 quenched the two films, and PET-MAD relaxed them, and then, with every mass set to 25 u, melted the middle of the stack at 5000 K, held it at 3200 K for 4.5 ps, cooled it to 1400 K in 9 ps and then to 100 K, and relaxed it. r²SCAN at 500 eV (PAW, Γ point, dipole correction) then relaxed it for up to 12 steps, towards 0.12 eV/Å. Atoms tagged 0 stayed where the potentials put them, and those tagged 2 moved as one body. The undoped stacks' and crystalline oxides' values were calculated beforehand in the DFT code, with the same PAW files. A threshold shift is the vacuum step of a blank, which is the same stack with a layer of HfO₂, less this stack's.", "check_against_measurements": "This method missed its check: for six elements, differences between mean shifts were 0.32 V off, where 0.25 was allowed and predicting no change gives 0.44. That supports a large change's direction, and not its size. The other quantities are unchecked. No measured shift was compared for Ag. No measured shift was compared for Be.", "limits": "There is no silicon channel, gate metal or fixed charge, and the layer was put at the interface by hand. The potentials have no explicit long-range electrostatics. PET-MAD's energies favour large dipoles more than r²SCAN's do, so it probably exaggerates differences between layers. The slab's free faces can set its gap. The melt's height is fixed by an assumed volume for each oxide, which the added thickness mostly repeats.", "note": "This is one small glass. Its step scatters from glass to glass by 0.6 to 1.2 V, depending on the layer, so only the mean of many is a prediction. A state's shares are as the DFT code divides it among the atoms, and another division would give other shares.", "zero_of_the_shifts": "The blank only adds HfO₂ to HfO₂, which should shift nothing, yet its vacuum step lies 0.26 ± 0.05 V from that of the stack with no layer, for an unknown cause. So the zero of these shifts is unsure by about that much, and those from the blank were mostly more negative than the measured ones.", "threshold_shift_of_all_cells_V": {"mean": -0.872, "standard_error": 0.078, "cells": 122, "mean_from_the_stack_with_no_layer": -0.612}, "r2SCAN": {"vacuum_step_hafnia_less_silica_eV": -2.141, "slab_gap_eV": 1.869, "highest_filled_state_shares": {"Si": 0.02, "O": 0.38, "Hf": 0.01, "Be": 0.01, "Ag": 0.59}, "lowest_empty_state_shares": {"Si": 0.02, "O": 0.34, "Hf": 0.02, "Be": 0.02, "Ag": 0.6}, "threshold_shift_V": 0.525, "largest_force_left_eV_per_angstrom": 0.091, "dopants": {"Ag": {"effective_coordination_number": 3.12, "oxygen_bond_angstrom": 2.294, "share_of_its_oxygens_on_Si": 0.53, "share_of_its_oxygens_on_Hf": 0.79}, "Be": {"effective_coordination_number": 2.87, "oxygen_bond_angstrom": 1.538, "share_of_its_oxygens_on_Si": 0.67, "share_of_its_oxygens_on_Hf": 0.33}}, "Si_O_Si_bridges": 41, "oxygens_on_one_Si": 14, "O_O_bonds": 0}, "structure_from_the_learned_potentials": {"cell_angstrom": [10.5, 10.5, 28.0], "elements": "Si O Si O O O O O O Si O O O O Si Si O Si O Si O O O O Si O Si Si O O Si O O Si Si Si O O O Si O Si O O O Si Si Si Si O O O O O O O O O O O Si Si O O Si O O Si O O O O Hf O O O O O O O O O O O Hf Hf Hf O Hf O O O O O Hf Hf O O Hf O Hf O O O Hf O O O O Hf Hf O O Hf O O O O Hf Hf O O Hf Hf O O Hf O O Hf O O O Hf Hf O O O Hf O Hf O Hf O O O Be O Ag Ag Ag O Ag Ag Be Ag O", "tags": "1110101011001010111000011000011000001001101011011110011011100010000111001111212221121112122211122121222212112221222121112112111221111221122122221111111111111", "positions_angstrom": [[2.919, 9.825, 11.285], [0.004, 0.984, 10.29], [9.748, 7.182, 16.004], [9.895, 1.526, 6.106], [8.621, 2.334, 14.414], [2.95, 8.216, 5.383], [9.78, 8.746, 16.437], [3.954, 6.67, 8.808], [0.292, 1.437, 12.997], [0.086, 0.366, 11.813], [7.539, 0.433, 5.337], [5.524, 9.154, 5.308], [1.3, 6.753, 11.808], [8.316, 4.594, 7.749], [7.696, 0.117, 11.565], [4.426, 3.384, 8.631], [4.513, 0.628, 14.101], [7.145, 4.905, 8.791], [1.946, 2.631, 10.279], [0.412, 2.685, 6.648], [1.203, 8.597, 7.295], [1.874, 0.763, 8.273], [1.94, 2.366, 6.232], [7.016, 6.463, 9.058], [8.138, 5.187, 11.343], [10.326, 4.081, 6.084], [7.068, 9.426, 5.779], [8.041, 10.284, 8.378], [0.317, 2.795, 8.277], [5.476, 8.222, 10.148], [3.328, 2.41, 11.06], [9.375, 7.399, 7.329], [2.1, 6.208, 6.878], [9.219, 7.242, 5.711], [4.06, 9.236, 6.038], [2.875, 1.327, 7.083], [3.337, 3.18, 12.466], [3.12, 4.274, 8.303], [8.546, 5.795, 5.386], [7.669, 2.777, 13.157], [7.68, 1.7, 11.923], [1.636, 7.568, 6.105], [6.982, 6.337, 11.683], [5.764, 4.244, 8.278], [7.586, 4.196, 10.196], [5.069, 9.816, 13.318], [8.265, 1.59, 6.214], [4.283, 8.257, 9.081], [0.442, 6.633, 10.453], [4.544, 3.015, 10.196], [7.591, 10.29, 9.957], [0.289, 7.352, 5.178], [3.415, 0.221, 6.039], [9.57, 5.833, 10.915], [3.052, 9.002, 9.899], [9.588, 9.929, 8.042], [8.322, 4.22, 12.658], [3.559, 0.813, 11.199], [9.167, 10.063, 12.028], [7.849, 1.303, 7.793], [10.303, 8.498, 8.092], [2.657, 5.803, 8.352], [1.395, 5.861, 9.369], [7.112, 9.356, 7.411], [8.732, 4.411, 6.205], [4.313, 8.902, 7.589], [8.168, 8.371, 5.177], [1.008, 1.755, 9.284], [3.886, 9.126, 12.413], [10.475, 7.994, 9.641], [4.19, 2.051, 7.729], [7.878, 3.098, 5.712], [0.898, 9.847, 17.16], [2.23, 2.136, 14.938], [2.412, 6.091, 16.859], [0.83, 0.602, 19.056], [0.887, 4.313, 22.822], [1.066, 3.063, 18.498], [4.388, 4.313, 22.822], [0.888, 9.562, 22.823], [9.64, 1.904, 20.813], [4.36, 0.647, 19.234], [1.19, 5.749, 19.169], [7.888, 9.561, 22.822], [3.985, 2.621, 14.205], [0.222, 2.182, 14.876], [4.08, 9.617, 16.263], [4.39, 9.561, 22.822], [2.558, 7.125, 18.703], [6.139, 9.879, 21.003], [6.137, 1.906, 20.813], [9.64, 9.878, 21.002], [4.271, 8.391, 17.855], [5.111, 8.803, 14.623], [7.885, 5.212, 17.255], [2.638, 8.411, 22.393], [4.385, 7.121, 22.76], [9.845, 6.239, 17.371], [9.639, 3.162, 22.395], [4.307, 4.425, 15.116], [4.389, 5.746, 21.292], [7.891, 4.312, 22.823], [7.891, 7.12, 22.763], [4.39, 1.872, 22.769], [5.954, 7.292, 18.694], [2.638, 4.631, 21.004], [3.65, 3.266, 17.841], [1.216, 8.538, 18.561], [9.639, 4.626, 21.0], [6.139, 3.161, 22.396], [9.639, 8.411, 22.394], [0.37, 4.052, 15.52], [0.889, 7.12, 22.766], [4.39, 0.499, 21.297], [2.633, 7.157, 20.809], [4.35, 5.969, 19.065], [0.889, 1.871, 22.768], [2.236, 8.696, 15.946], [4.662, 4.727, 17.019], [0.72, 4.72, 17.409], [2.64, 1.909, 20.814], [0.548, 6.877, 15.114], [9.79, 1.957, 18.572], [2.639, 3.163, 22.397], [7.587, 6.004, 19.044], [6.434, 3.81, 17.114], [2.702, 1.774, 18.649], [6.14, 4.629, 21.004], [6.14, 7.154, 20.811], [6.226, 0.303, 18.581], [6.938, 8.99, 18.511], [6.046, 6.328, 16.95], [8.047, 0.97, 19.044], [7.89, 0.496, 21.295], [0.888, 5.748, 21.293], [2.697, 0.416, 17.102], [5.623, 0.371, 16.742], [7.889, 1.87, 22.765], [0.89, 0.499, 21.296], [9.222, 3.738, 17.798], [7.891, 5.746, 21.293], [9.642, 7.154, 20.811], [6.139, 8.412, 22.392], [2.64, 9.883, 21.005], [6.13, 2.984, 13.661], [6.471, 9.948, 12.478], [1.866, 7.188, 15.805], [1.389, 9.876, 11.782], [5.667, 5.339, 13.304], [3.498, 6.76, 11.7], [0.469, 5.328, 13.376], [8.367, 6.454, 15.511], [9.21, 8.353, 18.898], [6.966, 1.929, 15.893], [6.501, 7.104, 10.311], [6.78, 7.542, 14.688], [10.298, 1.132, 16.667]]}, "structure_after_r2SCAN": {"cell_angstrom": [10.5, 10.5, 28.0], "elements": "Si O Si O O O O O O Si O O O O Si Si O Si O Si O O O O Si O Si Si O O Si O O Si Si Si O O O Si O Si O O O Si Si Si Si O O O O O O O O O O O Si Si O O Si O O Si O O O O Hf O O O O O O O O O O O Hf Hf Hf O Hf O O O O O Hf Hf O O Hf O Hf O O O Hf O O O O Hf Hf O O Hf O O O O Hf Hf O O Hf Hf O O Hf O O Hf O O O Hf Hf O O O Hf O Hf O Hf O O O Be O Ag Ag Ag O Ag Ag Be Ag O", "tags": "1110101011001010111000011000011000001001101011011110011011100010000111001111212221121112122211122121222212112221222121112112111221111221122122221111111111111", "positions_angstrom": [[3.007, 9.779, 11.291], [0.086, 0.928, 10.29], [10.374, 7.331, 15.684], [9.895, 1.526, 6.106], [8.974, 2.51, 14.275], [2.95, 8.216, 5.383], [10.417, 8.888, 16.137], [3.954, 6.67, 8.808], [0.557, 1.401, 12.927], [0.228, 0.306, 11.8], [7.539, 0.433, 5.337], [5.524, 9.154, 5.308], [1.362, 6.787, 11.754], [8.316, 4.594, 7.749], [7.88, 0.166, 11.526], [4.426, 3.384, 8.631], [4.712, 0.51, 14.135], [7.138, 4.916, 8.771], [1.982, 2.622, 10.283], [0.412, 2.685, 6.648], [1.203, 8.597, 7.295], [1.874, 0.763, 8.273], [1.94, 2.366, 6.232], [7.018, 6.478, 9.011], [8.181, 5.256, 11.296], [10.326, 4.081, 6.084], [7.068, 9.426, 5.779], [8.041, 10.284, 8.378], [0.317, 2.795, 8.277], [5.519, 8.263, 10.098], [3.371, 2.374, 11.045], [9.375, 7.399, 7.329], [2.1, 6.208, 6.878], [9.219, 7.242, 5.711], [4.06, 9.236, 6.038], [2.875, 1.327, 7.083], [3.469, 3.133, 12.456], [3.12, 4.274, 8.303], [8.546, 5.795, 5.386], [7.898, 2.817, 13.078], [7.992, 1.753, 11.837], [1.636, 7.568, 6.105], [7.042, 6.433, 11.632], [5.764, 4.244, 8.278], [7.58, 4.245, 10.196], [5.271, 9.764, 13.227], [8.265, 1.59, 6.214], [4.302, 8.249, 9.063], [0.472, 6.657, 10.422], [4.579, 2.988, 10.18], [7.681, 10.285, 9.959], [0.289, 7.352, 5.178], [3.415, 0.221, 6.039], [9.602, 5.873, 10.86], [3.081, 8.966, 9.904], [9.588, 9.929, 8.042], [8.327, 4.339, 12.632], [3.607, 0.782, 11.198], [9.298, 10.036, 12.055], [7.849, 1.303, 7.793], [10.303, 8.498, 8.092], [2.657, 5.803, 8.352], [1.391, 5.852, 9.35], [7.112, 9.356, 7.411], [8.732, 4.411, 6.205], [4.313, 8.902, 7.589], [8.168, 8.371, 5.177], [1.03, 1.759, 9.28], [4.028, 9.104, 12.388], [10.503, 8.023, 9.641], [4.19, 2.051, 7.729], [7.878, 3.098, 5.712], [1.496, 9.972, 16.933], [2.556, 2.136, 14.899], [3.034, 6.199, 16.582], [1.473, 0.743, 18.795], [1.556, 4.432, 22.526], [1.723, 3.177, 18.142], [5.057, 4.432, 22.526], [1.557, 9.681, 22.526], [10.309, 2.023, 20.516], [5.021, 0.766, 18.953], [1.826, 5.855, 18.878], [8.557, 9.68, 22.525], [4.294, 2.59, 14.122], [0.575, 2.28, 14.719], [4.654, 9.685, 16.053], [5.058, 9.681, 22.526], [3.198, 7.259, 18.411], [6.808, 9.998, 20.706], [6.806, 2.025, 20.516], [10.308, 9.998, 20.705], [4.885, 8.478, 17.69], [5.535, 8.697, 14.441], [8.514, 5.345, 16.891], [3.306, 8.53, 22.097], [5.054, 7.241, 22.464], [10.466, 6.387, 17.057], [10.308, 3.281, 22.098], [4.666, 4.462, 14.896], [5.058, 5.866, 20.996], [8.56, 4.431, 22.526], [8.56, 7.239, 22.466], [5.059, 1.991, 22.473], [6.597, 7.363, 18.391], [3.307, 4.75, 20.708], [4.373, 3.324, 17.545], [1.817, 8.646, 18.324], [10.308, 4.745, 20.704], [6.808, 3.28, 22.099], [10.308, 8.53, 22.097], [0.842, 4.197, 15.224], [1.558, 7.239, 22.47], [5.059, 0.619, 21.0], [3.302, 7.276, 20.512], [4.995, 6.032, 18.768], [1.558, 1.99, 22.472], [2.822, 8.784, 15.763], [5.289, 4.846, 16.733], [1.335, 4.867, 17.12], [3.309, 2.028, 20.518], [1.19, 7.011, 14.827], [10.415, 2.113, 18.321], [3.308, 3.282, 22.101], [8.225, 6.083, 18.716], [7.061, 3.958, 16.702], [3.354, 1.892, 18.368], [6.809, 4.748, 20.708], [6.808, 7.274, 20.514], [6.893, 0.346, 18.354], [7.615, 9.044, 18.249], [6.668, 6.464, 16.618], [8.697, 1.067, 18.79], [8.559, 0.616, 20.999], [1.557, 5.868, 20.996], [3.312, 0.507, 16.88], [6.257, 0.333, 16.525], [8.558, 1.989, 22.468], [1.559, 0.618, 20.999], [9.849, 3.882, 17.537], [8.56, 5.865, 20.997], [10.311, 7.273, 20.514], [6.808, 8.531, 22.096], [3.309, 10.002, 20.709], [6.362, 2.792, 13.596], [6.617, 10.045, 12.374], [2.489, 7.295, 15.537], [1.485, 9.772, 11.805], [5.731, 5.374, 13.146], [3.559, 6.726, 11.746], [1.086, 5.236, 13.268], [8.988, 6.632, 15.189], [9.856, 8.44, 18.591], [7.533, 1.831, 15.762], [6.542, 7.16, 10.246], [7.357, 7.522, 14.102], [10.777, 1.213, 16.472]]}, "run_times": ["melt and quench of 2 cells with the learned potential PET-MAD, 64 runs (157 atoms): 2,013 to 5,368 s each on 4 vCPUs (AMD EPYC, Intel Xeon).", "r²SCAN relaxation, 124 runs (157 atoms): 107 to 749 s each on 16 vCPUs (AMD EPYC, Intel Xeon).", "HSE06 single point, 4 runs (157 atoms): 592 to 692 s each on 16 vCPUs (AMD EPYC)."]}